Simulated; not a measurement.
{"material": "PdSn₃ on InGaAs₂(001)", "family": "metallic compounds on III–V and II–VI semiconductors", "design": {"semiconductor": "InGaAs2", "face": "(001)", "contact": "PdSn3"}, "name": "PdSn₃ on InGaAs₂(001)", "semiconductor": "InGaAs2", "semiconductor_face": "(001)", "contact": "PdSn3", "contact_structure": "relaxed from COD 1536193", "contact_space_group": "Cmce", "spin": "none, so any magnetic order is left out", "terminating_element": null, "segregated_element": null, "method": "Periodic cells of alternating semiconductor and contact, each with two interfaces and its own orientation of the contact, which takes the strain. The learned potential PET-MAD chose each cell's endings and arrangement. Our DFT code then relaxed all but the semiconductor's middle in r²SCAN (PAW, 480 eV). A barrier joins r²SCAN's Fermi level to the bulk's HSE06 band edges through the electrostatic potential in that middle, with spin–orbit coupling in the valence edge. It and the interface energy are means of the cell's two interfaces. The interface energy is against the bulk semiconductor and the strained contact, whose strain energy is the learned potential's, at the chemical potentials given, which are in the middle of any range that is left free, and against the pure element for any added atoms. That with no reservoir has each cell at the potentials that favour it least, of those that the two crystals allow with the difference between the two mixed elements held as given. A relaxation has settled once its forces are under 0.12 eV/Å and the next step promises under 0.03 eV, or once they are under 0.35 eV/Å and two steps have gained under 0.03 eV.", "check_against_measurements": {"summary": "This method failed its comparison with measurements on such contacts. Against 47 published barriers of cleanly laid contacts on III–V crystals, nearly all pure metals and two on an antimony-covered face, it was 0.30 eV off (root mean square), and 0.19 eV too low on average. The difference between two contacts on one crystal was 0.22 eV off, which is worse than the 0.17 eV of predicting none, though the difference between two semiconductors under one metal did beat that. These compounds, the ordered alloys and interface energies are unchecked. So these values are this method's, and aren't known to be a real contact's.", "properties": {}}, "notes": ["with one cell, the barrier is that of the arrangement found, and another search could give a different one", "arsenic's chemical potential is against its layers as r²SCAN relaxed them, which lie much further apart than in grey arsenic", "every interface is clean and at 0 K; the search lets the outer 3 to 4 Å of each crystal mix, which for a reactive metal can take up most or all of the contact, as that may be only 11 Å thick", "the search is short and can miss the lowest arrangement, and the barriers have no image lowering or band bending", "the k-mesh is shifted to leave out the zone's centre, so states at a band's very edge aren't sampled; a negative barrier means that the Fermi level lies in the band, and its size is rough", "VASP supplied the band edges' small steps from the k-mesh to the true extrema, and the spin–orbit shift", "the two mixed elements' chemical potentials differ as the energies of formation of InAs and GaAs do, or as nearly as the contact allows", "InGaAs₂ is an ordered crystal, which stands for the alloy with equal parts"], "caution": "Some of these results are doubtful; see the notes after them.", "electron_barrier_eV": 0.1, "hole_barrier_eV": 0.42, "hse06_band_gap_eV": 0.52, "interface_energy_J_per_m2": 0.6, "interface_energy_with_no_reservoir_J_per_m2": 0.85, "values_are": "means over the cells", "cells_without_a_result": 0, "barrier_standard_error_eV": 0.14, "barrier_standard_error_is": "from the 0.14 eV by which such a contact's cells usually scatter", "chemical_potentials_against_the_elements_eV": {"In": -0.36, "Ga": -0.49, "As": -0.36, "Pd": -0.6, "Sn": -0.2}, "cells": [{"contact_face": "(100)", "contact_strains_percent": [1.3, 0.5], "area_angstrom2": 86.3, "formula": "As41Ga20In25Pd18Sn48", "electron_barrier_eV": 0.1, "hole_barrier_eV": 0.42, "interface_energy_J_per_m2": 0.6, "rough_electron_barriers_at_the_semiconductors_upper_and_lower_faces_from_the_field_in_its_middle_eV": [0.21, -0.01], "k_mesh": [4, 4, 1], "largest_force_eV_per_angstrom": 0.065, "relaxation_settled": true, "thickest_mixed_layer_angstrom": 0.0, "contact_atoms": 66, "contact_atoms_over_3.6_angstrom_from_the_semiconductors": 48, "structure_from_the_learned_potential": {"lattice_angstrom": [[4.154, 8.308, 0.0], [-8.308, 4.154, 0.0], [-0.837, -3.26, 43.724]], "species": ["Sn", "Sn", "Sn", "Sn", "Sn", "Sn", "Sn", "Sn", "Pd", "Pd", "Pd", "Pd", "Sn", "Sn", "Sn", "Sn", "Sn", "Sn", "Sn", "Sn", "Pd", "In", "In", "In", "In", "In", "As", "As", "As", "As", "As", "Ga", "Ga", "Ga", "Ga", "Ga", "As", "As", "As", "As", "As", "In", "In", "In", "In", "In", "As", "As", "As", "As", "As", "Ga", "Ga", "Ga", "Ga", "Ga", "As", "As", "As", "As", "As", "In", "In", "In", "In", "In", "As", "As", "As", "As", "As", "Ga", "Ga", "Ga", "Ga", "Ga", "As", "As", "As", "As", "As", "In", "In", "In", "In", "In", "As", "As", "As", "As", "As", "Ga", "Ga", "Ga", "Ga", "Ga", "As", "As", "As", "As", "As", "In", "In", "In", "In", "In", "As", "Pd", "Sn", "Sn", "Sn", "Sn", "Sn", "Sn", "Sn", "Sn", "Pd", "Pd", "Pd", "Pd", "Sn", "Sn", "Sn", "Sn", "Sn", "Sn", "Sn", "Sn", "Pd", "Pd", "Pd", "Pd", "Sn", "Sn", "Sn", "Sn", "Sn", "Sn", "Sn", "Sn", "Sn", "Sn", "Sn", "Sn", "Sn", "Sn", "Sn", "Sn", "Pd", "Pd", "Pd", "Pd"], "cartesian_positions_angstrom": [[-0.346, 8.541, -15.96], [-3.728, 12.1, -15.858], [-1.667, 5.849, -15.666], [1.803, 5.786, -15.75], [-1.739, 2.377, -15.716], [-4.416, 3.745, -15.738], [-3.818, 8.6, -15.763], [-6.552, 6.492, -15.596], [2.169, 8.193, -14.435], [-2.044, 10.304, -14.471], [-4.058, 6.188, -14.217], [0.011, 4.053, -14.13], [0.23, 9.551, -13.018], [-4.313, 10.82, -12.876], [-0.458, 1.624, -12.829], [0.624, 6.428, -12.81], [-5.752, 4.351, -12.798], [-5.796, 7.892, -12.744], [-2.358, 4.54, -12.65], [-2.43, 7.995, -12.656], [-4.083, 3.087, -11.096], [-2.248, 10.094, -10.386], [-6.178, 6.246, -10.334], [-1.99, 1.479, -10.229], [2.039, 6.908, -10.23], [-2.087, 6.146, -10.227], [-4.189, 2.095, -8.7], [0.057, 2.068, -8.682], [-4.218, 10.372, -8.675], [0.008, 6.217, -8.665], [-4.164, 6.23, -8.646], [-4.148, 4.146, -7.281], [-4.18, 8.316, -7.284], [0.052, -0.005, -7.299], [0.012, 4.139, -7.29], [-0.018, 8.282, -7.295], [-6.211, 4.149, -5.913], [2.073, 4.153, -5.916], [2.09, 8.312, -5.949], [-2.068, 4.149, -5.933], [-2.089, 8.317, -5.931], [-2.077, 10.385, -4.323], [-6.231, 6.231, -4.323], [2.077, 6.231, -4.323], [-2.077, 2.077, -4.323], [-2.077, 6.231, -4.323], [-4.154, 2.077, -2.726], [-4.154, 6.231, -2.726], [-4.154, 10.385, -2.726], [0.0, 2.077, -2.726], [0.0, 6.231, -2.726], [-4.154, 4.154, -1.363], [-4.154, 8.308, -1.363], [0.0, 0.0, -1.363], [0.0, 4.154, -1.363], [0.0, 8.308, -1.363], [-6.231, 4.154, 0.0], [2.077, 4.154, 0.0], [2.077, 8.308, 0.0], [-2.077, 4.154, 0.0], [-2.077, 8.308, 0.0], [-2.077, 10.385, 1.597], [-6.231, 6.231, 1.597], [2.077, 6.231, 1.597], [-2.077, 2.077, 1.597], [-2.077, 6.231, 1.597], [-4.154, 2.077, 3.195], [-4.154, 6.231, 3.195], [-4.154, 10.385, 3.195], [0.0, 2.077, 3.195], [0.0, 6.231, 3.195], [-4.154, 4.154, 4.557], [-4.154, 8.308, 4.557], [0.0, 0.0, 4.557], [0.0, 4.154, 4.557], [0.0, 8.308, 4.557], [-6.233, 4.149, 5.926], [2.078, 4.153, 5.922], [2.082, 8.3, 5.924], [-2.08, 4.141, 5.92], [-2.078, 8.312, 5.924], [-2.092, 6.224, 7.507], [-6.237, 6.231, 7.522], [-2.08, 2.065, 7.527], [2.09, 6.225, 7.533], [-2.086, 10.386, 7.538], [-0.012, 6.192, 9.105], [-4.16, 6.218, 9.107], [0.003, 10.314, 9.126], [-0.002, 2.127, 9.133], [-4.155, 10.413, 9.148], [-4.109, 4.105, 10.429], [-4.166, 8.301, 10.477], [-0.002, 0.074, 10.491], [-0.02, 8.214, 10.5], [0.014, 4.179, 10.548], [-6.164, 4.138, 11.79], [2.043, 8.283, 11.871], [-2.108, 8.23, 11.875], [-2.091, 4.175, 11.904], [2.105, 4.228, 11.904], [-2.513, 10.365, 13.336], [-5.775, 6.236, 13.359], [-2.548, 2.063, 13.38], [2.895, 6.289, 13.392], [-2.71, 6.205, 13.512], [0.14, 1.577, 14.612], [-4.693, 2.778, 15.074], [-0.846, 6.038, 16.013], [-4.802, 8.061, 16.117], [2.221, 7.039, 16.185], [-1.898, 9.077, 16.203], [-6.899, 3.98, 16.278], [-3.866, 5.017, 16.305], [-2.612, 1.739, 16.384], [0.522, 3.411, 16.449], [-4.004, 10.292, 17.796], [0.127, 8.007, 17.82], [-1.805, 3.935, 17.912], [-5.922, 6.05, 17.981], [-1.588, 6.381, 19.251], [-1.478, 9.893, 19.222], [-4.2, 7.799, 19.259], [1.915, 6.318, 19.278], [-7.775, 4.354, 19.314], [-4.282, 4.236, 19.379], [-2.131, 1.514, 19.414], [0.632, 3.646, 19.497], [-3.909, 10.186, 20.731], [-1.844, 3.954, 20.83], [0.236, 8.107, 20.746], [-5.993, 6.025, 20.861], [-3.571, 2.199, 22.257], [-5.615, 8.456, 22.207], [-0.142, 5.722, 22.204], [-6.385, 3.612, 22.238], [2.636, 7.693, 22.205], [-3.577, 5.669, 22.234], [-2.164, 8.51, 22.172], [-0.127, 2.193, 22.281], [-2.501, 9.501, 25.032], [-0.448, 3.225, 25.087], [-0.436, 6.752, 25.004], [-6.714, 4.583, 25.115], [-5.315, 7.423, 25.026], [0.955, 9.54, 25.109], [-3.263, 4.63, 25.058], [2.992, 6.768, 25.071], [-2.88, 7.077, 26.364], [-0.806, 0.832, 26.579], [-4.962, 2.898, 26.532], [1.276, 5.007, 26.404]]}, "structure_relaxed_in_r2scan": {"lattice_angstrom": [[4.154, 8.308, 0.0], [-8.308, 4.154, 0.0], [-0.865, -3.268, 43.775]], "species": ["Sn", "Sn", "Sn", "Sn", "Sn", "Sn", "Sn", "Sn", "Pd", "Pd", "Pd", "Pd", "Sn", "Sn", "Sn", "Sn", "Sn", "Sn", "Sn", "Sn", "Pd", "In", "In", "In", "In", "In", "As", "As", "As", "As", "As", "Ga", "Ga", "Ga", "Ga", "Ga", "As", "As", "As", "As", "As", "In", "In", "In", "In", "In", "As", "As", "As", "As", "As", "Ga", "Ga", "Ga", "Ga", "Ga", "As", "As", "As", "As", "As", "In", "In", "In", "In", "In", "As", "As", "As", "As", "As", "Ga", "Ga", "Ga", "Ga", "Ga", "As", "As", "As", "As", "As", "In", "In", "In", "In", "In", "As", "As", "As", "As", "As", "Ga", "Ga", "Ga", "Ga", "Ga", "As", "As", "As", "As", "As", "In", "In", "In", "In", "In", "As", "Pd", "Sn", "Sn", "Sn", "Sn", "Sn", "Sn", "Sn", "Sn", "Pd", "Pd", "Pd", "Pd", "Sn", "Sn", "Sn", "Sn", "Sn", "Sn", "Sn", "Sn", "Pd", "Pd", "Pd", "Pd", "Sn", "Sn", "Sn", "Sn", "Sn", "Sn", "Sn", "Sn", "Sn", "Sn", "Sn", "Sn", "Sn", "Sn", "Sn", "Sn", "Pd", "Pd", "Pd", "Pd"], "cartesian_positions_angstrom": [[-0.338, 8.51, -15.93], [-3.725, 12.131, -15.842], [-1.653, 5.884, -15.71], [1.854, 5.773, -15.736], [-1.762, 2.381, -15.735], [-4.382, 3.714, -15.795], [-3.814, 8.592, -15.806], [-6.551, 6.458, -15.668], [2.138, 8.217, -14.443], [-2.055, 10.323, -14.499], [-4.081, 6.144, -14.291], [0.006, 4.059, -14.195], [0.136, 9.471, -12.982], [-4.296, 10.902, -12.834], [-0.499, 1.682, -12.831], [0.639, 6.394, -12.789], [-5.74, 4.328, -12.778], [-5.835, 7.812, -12.747], [-2.348, 4.57, -12.691], [-2.567, 8.051, -12.598], [-3.981, 3.078, -11.129], [-2.205, 10.221, -10.378], [-6.186, 6.186, -10.318], [-1.997, 1.442, -10.202], [2.054, 6.885, -10.216], [-2.106, 6.105, -10.231], [-4.185, 2.11, -8.675], [0.053, 2.06, -8.663], [-4.2, 10.372, -8.66], [0.004, 6.212, -8.664], [-4.168, 6.232, -8.623], [-4.144, 4.146, -7.268], [-4.169, 8.319, -7.272], [0.047, -0.011, -7.279], [0.015, 4.14, -7.293], [-0.025, 8.286, -7.301], [-6.211, 4.151, -5.903], [2.074, 4.154, -5.915], [2.08, 8.311, -5.947], [-2.061, 4.151, -5.927], [-2.088, 8.316, -5.922], [-2.077, 10.385, -4.323], [-6.231, 6.231, -4.323], [2.077, 6.231, -4.323], [-2.077, 2.077, -4.323], [-2.077, 6.231, -4.323], [-4.154, 2.077, -2.726], [-4.154, 6.231, -2.726], [-4.154, 10.385, -2.726], [0.0, 2.077, -2.726], [0.0, 6.231, -2.726], [-4.154, 4.154, -1.363], [-4.154, 8.308, -1.363], [0.0, 0.0, -1.363], [0.0, 4.154, -1.363], [0.0, 8.308, -1.363], [-6.231, 4.154, 0.0], [2.077, 4.154, 0.0], [2.077, 8.308, 0.0], [-2.077, 4.154, 0.0], [-2.077, 8.308, 0.0], [-2.077, 10.385, 1.597], [-6.231, 6.231, 1.597], [2.077, 6.231, 1.597], [-2.077, 2.077, 1.597], [-2.077, 6.231, 1.597], [-4.154, 2.077, 3.195], [-4.154, 6.231, 3.195], [-4.154, 10.385, 3.195], [0.0, 2.077, 3.195], [0.0, 6.231, 3.195], [-4.154, 4.154, 4.557], [-4.154, 8.308, 4.557], [0.0, 0.0, 4.557], [0.0, 4.154, 4.557], [0.0, 8.308, 4.557], [-6.232, 4.152, 5.919], [2.08, 4.152, 5.918], [2.082, 8.293, 5.918], [-2.08, 4.142, 5.914], [-2.078, 8.313, 5.918], [-2.089, 6.225, 7.503], [-6.231, 6.23, 7.52], [-2.073, 2.061, 7.516], [2.093, 6.221, 7.533], [-2.077, 10.387, 7.529], [-0.014, 6.19, 9.099], [-4.153, 6.208, 9.104], [0.012, 10.304, 9.113], [0.0, 2.126, 9.125], [-4.143, 10.414, 9.138], [-4.104, 4.085, 10.424], [-4.156, 8.302, 10.464], [-0.012, 0.073, 10.489], [-0.009, 8.213, 10.498], [0.013, 4.175, 10.539], [-6.163, 4.144, 11.762], [2.052, 8.259, 11.865], [-2.093, 8.223, 11.861], [-2.096, 4.162, 11.891], [2.108, 4.238, 11.872], [-2.535, 10.373, 13.314], [-5.753, 6.249, 13.325], [-2.468, 2.041, 13.404], [2.894, 6.262, 13.432], [-2.717, 6.2, 13.5], [0.188, 1.608, 14.545], [-4.675, 2.832, 15.014], [-0.842, 6.036, 16.017], [-4.82, 8.091, 16.13], [2.207, 7.097, 16.196], [-1.899, 9.142, 16.183], [-6.888, 3.995, 16.232], [-3.864, 5.087, 16.288], [-2.651, 1.74, 16.393], [0.498, 3.419, 16.405], [-3.998, 10.326, 17.799], [0.044, 8.007, 17.832], [-1.84, 3.977, 17.918], [-5.954, 6.059, 17.95], [-1.616, 6.396, 19.297], [-1.505, 9.914, 19.204], [-4.204, 7.771, 19.281], [1.896, 6.303, 19.228], [-7.796, 4.374, 19.273], [-4.309, 4.222, 19.359], [-2.141, 1.529, 19.413], [0.62, 3.654, 19.443], [-3.907, 10.165, 20.723], [-1.861, 3.956, 20.836], [0.248, 8.087, 20.736], [-5.964, 6.013, 20.838], [-3.562, 2.166, 22.262], [-5.604, 8.44, 22.236], [-0.157, 5.737, 22.23], [-6.447, 3.627, 22.23], [2.63, 7.654, 22.21], [-3.578, 5.663, 22.261], [-2.145, 8.537, 22.202], [-0.101, 2.221, 22.276], [-2.479, 9.481, 25.052], [-0.448, 3.228, 25.107], [-0.41, 6.751, 25.054], [-6.743, 4.553, 25.121], [-5.332, 7.391, 25.077], [0.976, 9.552, 25.112], [-3.284, 4.626, 25.061], [3.016, 6.762, 25.09], [-2.865, 7.066, 26.425], [-0.824, 0.832, 26.634], [-4.959, 2.887, 26.548], [1.284, 5.006, 26.468]]}}], "notes_on_the_results": {"notes": ["at electron barriers under 0.17 eV the Fermi level is inside r²SCAN's own conduction band, whose electrons may hold the barrier up", "the search could add or remove atoms at the chemical potentials given, as if from a reservoir, and the interface energy includes what that gained; had the two crystals been their only source, with pure elements left over or the alloy's proportions shifted, the same cells would give 0.85 J/m², or less if those elements reacted in turn", "along (001) this ordered alloy is a stack of pure planes, and the search tried only three of each face's four endings, so which parent compound's layer meets the contact, and a surplus of up to a plane, may come from that limit or from only a slight preference", "the calculated gap is 0.2 to 0.4 eV narrower than the measured one"]}, "run_times": ["structure search with the learned potential PET-MAD (152 atoms): 698 s on 16 vCPUs (AMD EPYC).", "r²SCAN relaxation in our DFT code (152 atoms): 628 s on 16 vCPUs (Intel Xeon).", "r²SCAN single point in our DFT code (152 atoms): 462 s on 60 vCPUs (AMD EPYC)."]}